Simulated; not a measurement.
{"material": "Cu₇In₃ with Pd on 3 of 28 Cu sites and Ga on 1 of 12 In sites", "family": "alloyed compounds of solder joints and wire bonds", "design": {"compound": "Cu7In3", "pad_additive": "Pd", "pad_percent": 10, "solder_additive": "Ga", "solder_percent": 10}, "formula": "Cu25Pd3In11Ga", "started_from": "a measured structure of the plain compound (Koster et al., Acta Crystallographica B 36, 3094, 1980; Crystallography Open Database 2106156)", "space_group_of_that_start": "P-1", "method": "r²SCAN, at 0 K, with the cell and atoms relaxed and without spin–orbit coupling", "check_against_measurements": {"summary": "For plain compounds the change of volume passed its check against diffraction, where differences between two missed by 1.6 percentage points (root mean square, 106 crystals), or 2.1 for those of Fe and Co (19). So did an additive's effect on it in alloys without Fe or Co, missing by 0.8 in 10 series. The heat was compared with calorimetry on 52 crystals, and on 11 additions, whose effects it missed by 3.7 kJ for each mole of atoms, against a bar of 2.5, and the energy above rivals is unchecked.", "properties": {"change of volume": {"bar": "missed, with an error in an additive's effect of 1.01 percentage points in alloys with Fe or Co, the only ones that missed, against a bar of 1 and 1.7 for predicting no change", "least_change_taken_as_resolved": "2.2 percentage points"}, "heat of reaction": {"bar": "missed, with an error in a change of 11 kJ for each mole of atoms, against a bar of 8 and 27 for predicting no change", "least_change_taken_as_resolved": "11.1 kJ/mol of atoms"}}}, "warnings": "The compound is in the lowest of the ordered structures that were tried, which isn't always the one that is known, and it may form only when hot or under pressure. Most measured compounds of Cu, Ni, Fe and Co give out more heat than is calculated, so a positive heat needn't mean that one doesn't form. The rivals are the elements and a list of binary compounds, calculated in the same way, with no solid solutions or ternary compounds. Phonons aren't tested.", "volume_change_on_forming_from_the_solid_elements_percent": -9.42, "heat_of_formation_kJ_per_mole_of_atoms": -10.76, "energy_above_its_rivals_kJ_per_mole_of_atoms": 2.58, "rivals_lowest_mixture_by_shares_of_the_atoms": {"Cu": 0.335, "Cu7In3": 0.333, "Cu9Ga4": 0.081, "Pd3In7": 0.25}, "largest_move_of_an_atom_on_relaxing_angstrom": 0.27, "largest_strain_of_the_cells_shape_percent": 1.1, "passes_the_test_of_stability": true, "test_of_stability": "On relaxing, no atom moves by over 0.6 Å and the cell's shape strains by at most 12%. The crystal also lies at most 5 kJ for each mole of atoms above its rivals, or, if the compound without additives already lies above its own rivals, at most 5 kJ more than that.", "volume_cubic_angstrom_per_atom": 14.469, "density_g_per_cm3": 9.298, "structure_before_relaxing": {"cell_angstrom": [[6.6906, 0.0, 0.0], [0.0349, 9.0806, 0.0], [1.249, 2.8933, 9.5126]], "symbols": ["Cu", "Cu", "Cu", "Cu", "Cu", "Cu", "Cu", "Cu", "Cu", "Cu", "Pd", "Pd", "Cu", "Cu", "Cu", "Cu", "Cu", "Cu", "Cu", "Cu", "Cu", "Cu", "Cu", "Pd", "Cu", "Cu", "Cu", "Cu", "In", "In", "In", "In", "In", "In", "In", "In", "In", "In", "In", "Ga"], "fractional_positions": [[0.0, 0.0, 0.0], [-0.0, -0.0, 0.5], [0.033, 0.981, 0.251], [0.967, 0.019, 0.749], [0.069, 0.765, 0.915], [0.931, 0.235, 0.085], [0.144, 0.24, 0.287], [0.856, 0.76, 0.713], [0.153, 0.572, 0.772], [0.847, 0.428, 0.228], [0.157, 0.541, 0.304], [0.843, 0.459, 0.696], [0.227, 0.45, 0.563], [0.773, 0.55, 0.437], [0.245, 0.857, 0.664], [0.755, 0.143, 0.336], [0.273, 0.15, 0.582], [0.727, 0.85, 0.418], [0.304, 0.145, 0.061], [0.696, 0.855, 0.939], [0.339, 0.002, 0.838], [0.661, 0.998, 0.162], [0.444, 0.706, 0.866], [0.556, 0.294, 0.134], [0.461, 0.694, 0.346], [0.539, 0.306, 0.654], [0.471, 0.413, 0.866], [0.529, 0.587, 0.134], [0.079, 0.72, 0.482], [0.921, 0.28, 0.518], [0.142, 0.265, 0.817], [0.858, 0.735, 0.183], [0.207, 0.472, 0.056], [0.793, 0.528, 0.944], [0.322, 0.836, 0.104], [0.678, 0.164, 0.896], [0.382, 0.006, 0.366], [0.618, 0.994, 0.634], [0.482, 0.364, 0.379], [0.518, 0.636, 0.621]]}, "structure_after_relaxing": {"cell_angstrom": [[6.731, -0.0166, 0.0416], [0.0123, 9.0913, 0.0383], [1.3082, 2.9336, 9.478]], "symbols": ["Cu", "Cu", "Cu", "Cu", "Cu", "Cu", "Cu", "Cu", "Cu", "Cu", "Pd", "Pd", "Cu", "Cu", "Cu", "Cu", "Cu", "Cu", "Cu", "Cu", "Cu", "Cu", "Cu", "Pd", "Cu", "Cu", "Cu", "Cu", "In", "In", "In", "In", "In", "In", "In", "In", "In", "In", "In", "Ga"], "fractional_positions": [[-0.00291, -0.00224, -0.00018], [0.00036, 0.00115, 0.50045], [0.02461, 0.9785, 0.25288], [0.96924, 0.01416, 0.75035], [0.07704, 0.76635, 0.91054], [0.92841, 0.23124, 0.08634], [0.13732, 0.23646, 0.28249], [0.85296, 0.76148, 0.71327], [0.16839, 0.58019, 0.76821], [0.84547, 0.42311, 0.22794], [0.15603, 0.5435, 0.30366], [0.84073, 0.46291, 0.69696], [0.26183, 0.46189, 0.568], [0.74627, 0.54799, 0.44076], [0.25059, 0.85948, 0.65713], [0.75694, 0.1384, 0.3399], [0.2715, 0.14832, 0.58598], [0.72086, 0.84482, 0.42976], [0.28685, 0.14195, 0.05666], [0.70057, 0.84976, 0.93952], [0.33376, 0.00152, 0.8386], [0.66688, 0.98976, 0.16713], [0.45341, 0.71083, 0.85234], [0.54576, 0.29341, 0.13184], [0.45926, 0.70172, 0.35565], [0.54178, 0.29515, 0.65229], [0.46885, 0.41857, 0.8503], [0.53349, 0.59379, 0.13677], [0.07184, 0.71483, 0.48701], [0.93378, 0.28925, 0.5143], [0.13546, 0.26676, 0.81366], [0.8586, 0.73162, 0.186], [0.2135, 0.4748, 0.05185], [0.79351, 0.52921, 0.94576], [0.3224, 0.8357, 0.10616], [0.67105, 0.1615, 0.89964], [0.37981, 0.00845, 0.36232], [0.62031, 0.99512, 0.63644], [0.47809, 0.36145, 0.37775], [0.52539, 0.63716, 0.62359]]}, "additives_sites": "One ordered arrangement, the lowest that the learned potential PET-MAD found on relaxing candidates. It also gave the starting volume.", "run_times": ["search of arrangements with the learned potential PET-MAD (40 atoms): 169 s on 16 vCPUs (AMD EPYC).", "r²SCAN relaxation of the cell (40 atoms): 4,822 s on 16 vCPUs (Intel Xeon).", "r²SCAN relaxation of the cell, 2 runs (40 atoms): 5,283 to 6,014 s each on 60 vCPUs (Intel Xeon).", "r²SCAN bands in the DFT code (40 atoms): 210 s on 60 vCPUs (Intel Xeon)."]}